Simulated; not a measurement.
{"formula": "In2Te5", "space_group": "Cc", "property": "core-level shift in X-ray photoemission", "of": {"line": "Te 3d", "reference": "NiTe₂, in space group 164"}, "method": {"name": "r²SCAN without spin–orbit coupling, with a core electron taken out of one atom in a supercell of 42 atoms, and the valence electrons relaxed (ΔSCF). Our own script subtracts the reference crystal's result", "program": "VASP 6.6.1, with our DFT code and pydefect 0.10.1 for a charged supercell's images", "known_error": "In our tests on 31 lines of mostly covalent crystals with a gap and no oxygen or halogen, it missed the measured shifts by 0.3 eV on average, usually too high, and by about 0.9 in diamond, AlN and ZnS, while in ionic oxides most shifts were about 1 eV too high."}, "notes": ["The hole leaves the supercell charged. The screening part includes a correction of +0.15 eV for its periodic images, with the electrons' permittivity of 9.5 to 15.5 that our DFT code gives in r²SCAN.", "Counted from the valence band's top, as the known error's measurements of such crystals are too, a shift tells as much of that top as of the atom's charge. Counted from the Fermi level, as most spectra are, the line would lie higher by up to that top's real distance from the conduction band. The top is r²SCAN's, whose error differs between kinds of state, so a small shift between two crystals with unlike tops may be the functional's.", "If the valence band's top is mainly of the p states of Te, spin–orbit coupling would raise it, and the shift with it, by tenths of an eV.", "The sites of Te are numbered as the structure lists them, and a value without a site is the mean over its atoms.", "A positive shift is a higher binding energy than the reference's. The initial-state part is from the level's depth in the ground state, and the screening part is positive where the hole is screened less well than in the reference. Satellites, vibrations and surfaces are left out.", "The level's depth is from the crystal's own cell, and the screening part from two runs of the supercell with the same settings, with the hole and without. There the hole's atom is a species of its own, and the others may have softer PAW files.", "The reference was calculated at its measured structure.", "The remaining notes are on the crystal's structure and ground state.", "Without spin–orbit coupling, a narrow gap in r²SCAN+rVV10 of a compound of Sb, Te, Hg or Tl can be too wide as well as too narrow."], "structure": {"cell": {"a": 4.333, "b": 16.617, "c": 13.64, "beta": 91.17}, "sites": [["In", "4a", 0, 0.0026, 0], ["In", "4a", 0.0111, 0.3845, 0.1692], ["Te", "4a", 0.0116, 0.0102, 0.7115], ["Te", "4a", 0.024, 0.3065, 0.5897], ["Te", "4a", 0.4674, 0.3408, 0.4366], ["Te", "4a", 0.4879, 0.2701, 0.7404], ["Te", "4a", 0.4957, 0.1026, 0.458]], "relaxed_in": "r²SCAN+rVV10", "starting_structure": "a calculated one from the Materials Project"}, "values": {"binding_energy_from_the_valence_band_top_eV": 572.35, "binding_energy_shift_eV": -0.27, "initial_state_part_eV": -0.88, "screening_part_eV": 0.62, "binding_energy_from_the_valence_band_top_by_site_eV": {"Te1": 572.34, "Te2": 572.77, "Te3": 572.13, "Te4": 572.19, "Te5": 572.35}, "binding_energy_shift_by_site_eV": {"Te1": -0.28, "Te2": 0.15, "Te3": -0.49, "Te4": -0.43, "Te5": -0.27}, "initial_state_part_by_site_eV": {"Te1": -1.01, "Te2": -0.51, "Te3": -0.97, "Te4": -0.91, "Te5": -1.0}, "screening_part_by_site_eV": {"Te1": 0.73, "Te2": 0.66, "Te3": 0.48, "Te4": 0.48, "Te5": 0.73}, "counted_from": "the valence band's top", "reference_counted_from": "the Fermi level"}, "ground_state": {"method": "r²SCAN+rVV10", "program": "our DFT code", "energy_above_hull_meV_per_atom": 0, "magnetic_order": "none"}, "run_times": {"this_property": ["Our DFT code, r²SCAN DFPT permittivity and Born charges with their ground state (14 atoms, 45 k-points, 135-point k-mesh for the density and further k-points of its own for the field's response): 5.8 min on 16 vCPUs (AMD EPYC).", "pydefect, image-charge correction: 2 s on 4 vCPUs (AMD EPYC).", "Its runs, timed or not, include those on its reference."]}}